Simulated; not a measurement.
{"material": "amorphous Si₀.₇Ga₀.₃O₁.₁₃N₀.₄₈ on 4H-SiC", "family": "amorphous insulators on GaN and silicon carbide", "design": {"channel": "4H-SiC", "host": "Si", "guest": "Ga", "share": 0.3, "nitrogen": 0.3}, "what": "one periodic stack of amorphous Si₀.₇Ga₀.₃O₁.₁₃N₀.₄₈ and 4H-SiC(0001), with two interfaces", "formula": "Ga14C120H24N26O60Si153", "method": "Quenched from the melt with the learned potential PET-MAD, and partly relaxed in r²SCAN with the channel's inner planes held. The barriers use this stack's line-up, HSE06 edges for the channel, and dielectric-dependent PBE0 edges for the vibrating glass. The channel is two mirrored halves, whose backs are capped with hydrogen and face each other across a gap.", "check_against_measurements": {"summary": "Barriers for holes were compared with 18 photoemission values from three groups, mostly of simple oxides on GaN. A change of insulator within one group's values was 0.63 eV off, against 1.03 eV for predicting no change, but among the metal oxides alone it was hardly better than predicting no change. Barriers for electrons failed the same check (1.6 eV off, no better than no change), and oxynitrides, the interface's own dipole and the other properties are unchecked.", "properties": {"barrier for holes": {"bar": "missed, with an error in a change of 0.63 eV, where 0.5 was allowed and predicting no change gives 1.03", "least_change_taken_as_resolved": "0.65 eV"}}, "failed": {"barrier for electrons": "an error in a change of 1.63 eV, against a bar of 0.50 and 1.60 for predicting no change"}}, "known_limit": "Against 12 measured cases on GaN and SiC, ten of this method's conduction edges were within about 0.8 eV, as often high as low. MgO's was about 3 eV too low, and that of an oxide of Al and Ti 1.5 eV too high. So a change in the barrier for electrons between insulators was no better than predicting none.", "caveats": ["By our own rule, a cell is partly crystallised if its cations' strongest Bragg peak is over half a perfect crystal's. Glassy ones have 0.15 to 0.4 of it, and some lie between.", "The hybrid's gaps of these glasses can miss those of real films by about 2 eV either way. Silica's is 9.9 eV against a measured 8.9 (Afanas'ev and Stesmans, 2000), and MgO's barriers on GaN are 2.3 eV for holes and 0.1 for electrons, against a measured 1.2 and 2.8 (Supardan and colleagues, 2019)."], "against_photoemission": "This very pair wasn't compared. In the check's SiO₂ on 4H-SiC, the insulator's conduction edge over the channel's valence edge is 0.13 eV above one group's measured value, and the barrier for holes is 0.88 eV above one group's measured value. Nitrogen moves the valence edge, and this design may miss by another amount.", "quench_ps": 13.8, "partly_crystallised": false, "strongest_bragg_peak_of_the_cations": 0.159, "barriers_ev": {"electrons": 0.891, "holes": 1.965}, "r2scan_gap_at_one_k_point_ev": 2.72, "largest_force_left_ev_angstrom": 0.046, "structure_from_learned_potential": {"lattice_angstrom": [[9.228, 5.328, 0.0], [-9.228, 5.328, 0.0], [0.0, 0.0, 46.063]], "sites_fractional": [["Si", 0.9913, 0.4956, 0.5956], ["Si", 0.1571, 0.8257, 0.5947], ["Si", 0.9925, 0.0012, 0.5959], ["Si", 0.153, 0.326, 0.5966], ["Si", 0.322, 0.66, 0.596], ["Si", 0.3256, 0.1623, 0.5939], ["Si", 0.4937, 0.4928, 0.5959], ["Si", 0.6572, 0.83, 0.5953], ["Si", 0.4907, 0.9933, 0.5953], ["Si", 0.6568, 0.3327, 0.5945], ["Si", 0.8299, 0.6714, 0.596], ["Si", 0.8269, 0.1638, 0.5932], ["C", 0.1583, 0.6601, 0.5809], ["C", 0.3263, 0.995, 0.581], ["C", 0.1595, 0.1654, 0.5817], ["C", 0.3254, 0.4935, 0.5838], ["C", 0.49, 0.8275, 0.5816], ["C", 0.4931, 0.3302, 0.5806], ["C", 0.6595, 0.6627, 0.5824], ["C", 0.8257, 0.9955, 0.5808], ["C", 0.6583, 0.1649, 0.582], ["C", 0.8259, 0.4998, 0.5826], ["C", 0.9945, 0.8349, 0.5817], ["C", 0.9941, 0.3315, 0.5808], ["Si", 0.1656, 0.6656, 0.5404], ["Si", 0.3322, 0.9988, 0.5403], ["Si", 0.165, 0.1665, 0.5405], ["Si", 0.3317, 0.4986, 0.5411], ["Si", 0.4979, 0.8323, 0.5405], ["Si", 0.4992, 0.333, 0.5399], ["Si", 0.6655, 0.6659, 0.5408], ["Si", 0.8322, 0.9988, 0.5402], ["Si", 0.6649, 0.1664, 0.5404], ["Si", 0.8322, 0.5003, 0.5407], ["Si", 0.999, 0.834, 0.5406], ["Si", 0.9999, 0.3335, 0.5402], ["C", 0.1667, 0.5, 0.5267], ["C", 0.3333, 0.8333, 0.5267], ["C", 0.1667, 1.0, 0.5267], ["C", 0.3333, 0.3333, 0.5267], ["C", 0.5, 0.6667, 0.5267], ["C", 0.5, 0.1667, 0.5267], ["C", 0.6667, 0.5, 0.5267], ["C", 0.8333, 0.8333, 0.5267], ["C", 0.6667, 1.0, 0.5267], ["C", 0.8333, 0.3333, 0.5267], ["C", 0.0, 0.6667, 0.5267], ["C", 0.0, 0.1667, 0.5267], ["Si", 0.1667, 0.5, 0.4856], ["Si", 0.3333, 0.8333, 0.4856], ["Si", 0.1667, 1.0, 0.4856], ["Si", 0.3333, 0.3333, 0.4856], ["Si", 0.5, 0.6667, 0.4856], ["Si", 0.5, 0.1667, 0.4856], ["Si", 0.6667, 0.5, 0.4856], ["Si", 0.8333, 0.8333, 0.4856], ["Si", 0.6667, 1.0, 0.4856], ["Si", 0.8333, 0.3333, 0.4856], ["Si", 0.0, 0.6667, 0.4856], ["Si", 0.0, 0.1667, 0.4856], ["C", 0.1667, 0.6667, 0.4719], ["C", 0.3333, 0.0, 0.4719], ["C", 0.1667, 0.1667, 0.4719], ["C", 0.3333, 0.5, 0.4719], ["C", 0.5, 0.8333, 0.4719], ["C", 0.5, 0.3333, 0.4719], ["C", 0.6667, 0.6667, 0.4719], ["C", 0.8333, 0.0, 0.4719], ["C", 0.6667, 0.1667, 0.4719], ["C", 0.8333, 0.5, 0.4719], ["C", 0.0, 0.8333, 0.4719], ["C", 0.0, 0.3333, 0.4719], ["Si", 0.1667, 0.6667, 0.4309], ["Si", 0.3333, 0.0, 0.4309], ["Si", 0.1667, 0.1667, 0.4309], ["Si", 0.3333, 0.5, 0.4309], ["Si", 0.5, 0.8333, 0.4309], ["Si", 0.5, 0.3333, 0.4309], ["Si", 0.6667, 0.6667, 0.4309], ["Si", 0.8333, 0.0, 0.4309], ["Si", 0.6667, 0.1667, 0.4309], ["Si", 0.8333, 0.5, 0.4309], ["Si", 0.0, 0.8333, 0.4309], ["Si", 0.0, 0.3333, 0.4309], ["C", 1.0, 0.5, 0.4174], ["C", 0.1667, 0.8333, 0.4174], ["C", 0.0, 0.0, 0.4174], ["C", 0.1667, 0.3333, 0.4174], ["C", 0.3333, 0.6667, 0.4174], ["C", 0.3333, 0.1667, 0.4174], ["C", 0.5, 0.5, 0.4174], ["C", 0.6667, 0.8333, 0.4174], ["C", 0.5, 1.0, 0.4174], ["C", 0.6667, 0.3333, 0.4174], ["C", 0.8333, 0.6667, 0.4174], ["C", 0.8333, 0.1667, 0.4174], ["Si", 1.0, 0.5, 0.3763], ["Si", 0.1667, 0.8333, 0.3763], ["Si", 0.0, 0.0, 0.3763], ["Si", 0.1667, 0.3333, 0.3763], ["Si", 0.3333, 0.6667, 0.3763], ["Si", 0.3333, 0.1667, 0.3763], ["Si", 0.5, 0.5, 0.3763], ["Si", 0.6667, 0.8333, 0.3763], ["Si", 0.5, 1.0, 0.3763], ["Si", 0.6667, 0.3333, 0.3763], ["Si", 0.8333, 0.6667, 0.3763], ["Si", 0.8333, 0.1667, 0.3763], ["C", 0.1667, 0.6667, 0.3626], ["C", 0.3333, 0.0, 0.3626], ["C", 0.1667, 0.1667, 0.3626], ["C", 0.3333, 0.5, 0.3626], ["C", 0.5, 0.8333, 0.3626], ["C", 0.5, 0.3333, 0.3626], ["C", 0.6667, 0.6667, 0.3626], ["C", 0.8333, 0.0, 0.3626], ["C", 0.6667, 0.1667, 0.3626], ["C", 0.8333, 0.5, 0.3626], ["C", 0.0, 0.8333, 0.3626], ["C", 0.0, 0.3333, 0.3626], ["H", 0.1667, 0.6667, 0.3394], ["H", 0.3333, 0.0, 0.3394], ["H", 0.1667, 0.1667, 0.3394], ["H", 0.3333, 0.5, 0.3394], ["H", 0.5, 0.8333, 0.3394], ["H", 0.5, 0.3333, 0.3394], ["H", 0.6667, 0.6667, 0.3394], ["H", 0.8333, 0.0, 0.3394], ["H", 0.6667, 0.1667, 0.3394], ["H", 0.8333, 0.5, 0.3394], ["H", 0.0, 0.8333, 0.3394], ["H", 0.0, 0.3333, 0.3394], ["Si", 0.0061, 0.5064, 0.0014], ["Si", 0.1726, 0.8483, 0.0016], ["Si", 0.001, 0.0091, 0.0002], ["Si", 0.178, 0.3425, 0.0004], ["Si", 0.3318, 0.6733, 0.9992], ["Si", 0.3452, 0.178, 0.9986], ["Si", 0.5116, 0.5121, 0.9997], ["Si", 0.6684, 0.8358, 0.9988], ["Si", 0.5062, 0.0038, 0.9962], ["Si", 0.6736, 0.3402, 0.0024], ["Si", 0.847, 0.6768, 0.9989], ["Si", 0.8402, 0.1736, 0.0006], ["C", 0.1698, 0.6763, 0.0142], ["C", 0.3442, 0.0098, 0.0125], ["C", 0.1734, 0.1722, 0.0126], ["C", 0.3416, 0.5106, 0.0131], ["C", 0.5027, 0.8376, 0.0117], ["C", 0.5054, 0.3424, 0.0146], ["C", 0.6774, 0.6759, 0.013], ["C", 0.8328, 0.0033, 0.0137], ["C", 0.6707, 0.1692, 0.0128], ["C", 0.8406, 0.5077, 0.014], ["C", 0.0048, 0.8436, 0.0142], ["C", 0.0076, 0.3391, 0.0138], ["Si", 0.1673, 0.6684, 0.0549], ["Si", 0.3362, 0.0022, 0.0541], ["Si", 0.1682, 0.1674, 0.0543], ["Si", 0.335, 0.502, 0.0544], ["Si", 0.5005, 0.8343, 0.0538], ["Si", 0.5001, 0.3347, 0.0549], ["Si", 0.6687, 0.6683, 0.0543], ["Si", 0.8326, 0.9998, 0.0547], ["Si", 0.6665, 0.166, 0.0543], ["Si", 0.8345, 0.5018, 0.0549], ["Si", 0.0002, 0.8349, 0.0549], ["Si", 0.0012, 0.334, 0.0548], ["C", 0.1667, 0.5, 0.0682], ["C", 0.3333, 0.8333, 0.0682], ["C", 0.1667, 1.0, 0.0682], ["C", 0.3333, 0.3333, 0.0682], ["C", 0.5, 0.6667, 0.0682], ["C", 0.5, 0.1667, 0.0682], ["C", 0.6667, 0.5, 0.0682], ["C", 0.8333, 0.8333, 0.0682], ["C", 0.6667, 1.0, 0.0682], ["C", 0.8333, 0.3333, 0.0682], ["C", 0.0, 0.6667, 0.0682], ["C", 0.0, 0.1667, 0.0682], ["Si", 0.1667, 0.5, 0.1093], ["Si", 0.3333, 0.8333, 0.1093], ["Si", 0.1667, 1.0, 0.1093], ["Si", 0.3333, 0.3333, 0.1093], ["Si", 0.5, 0.6667, 0.1093], ["Si", 0.5, 0.1667, 0.1093], ["Si", 0.6667, 0.5, 0.1093], ["Si", 0.8333, 0.8333, 0.1093], ["Si", 0.6667, 1.0, 0.1093], ["Si", 0.8333, 0.3333, 0.1093], ["Si", 0.0, 0.6667, 0.1093], ["Si", 0.0, 0.1667, 0.1093], ["C", 0.1667, 0.6667, 0.123], ["C", 0.3333, 0.0, 0.123], ["C", 0.1667, 0.1667, 0.123], ["C", 0.3333, 0.5, 0.123], ["C", 0.5, 0.8333, 0.123], ["C", 0.5, 0.3333, 0.123], ["C", 0.6667, 0.6667, 0.123], ["C", 0.8333, 0.0, 0.123], ["C", 0.6667, 0.1667, 0.123], ["C", 0.8333, 0.5, 0.123], ["C", 0.0, 0.8333, 0.123], ["C", 0.0, 0.3333, 0.123], ["Si", 0.1667, 0.6667, 0.164], ["Si", 0.3333, 0.0, 0.164], ["Si", 0.1667, 0.1667, 0.164], ["Si", 0.3333, 0.5, 0.164], ["Si", 0.5, 0.8333, 0.164], ["Si", 0.5, 0.3333, 0.164], ["Si", 0.6667, 0.6667, 0.164], ["Si", 0.8333, 0.0, 0.164], ["Si", 0.6667, 0.1667, 0.164], ["Si", 0.8333, 0.5, 0.164], ["Si", 0.0, 0.8333, 0.164], ["Si", 0.0, 0.3333, 0.164], ["C", 1.0, 0.5, 0.1775], ["C", 0.1667, 0.8333, 0.1775], ["C", 0.0, 0.0, 0.1775], ["C", 0.1667, 0.3333, 0.1775], ["C", 0.3333, 0.6667, 0.1775], ["C", 0.3333, 0.1667, 0.1775], ["C", 0.5, 0.5, 0.1775], ["C", 0.6667, 0.8333, 0.1775], ["C", 0.5, 1.0, 0.1775], ["C", 0.6667, 0.3333, 0.1775], ["C", 0.8333, 0.6667, 0.1775], ["C", 0.8333, 0.1667, 0.1775], ["Si", 1.0, 0.5, 0.2186], ["Si", 0.1667, 0.8333, 0.2186], ["Si", 0.0, 0.0, 0.2186], ["Si", 0.1667, 0.3333, 0.2186], ["Si", 0.3333, 0.6667, 0.2186], ["Si", 0.3333, 0.1667, 0.2186], ["Si", 0.5, 0.5, 0.2186], ["Si", 0.6667, 0.8333, 0.2186], ["Si", 0.5, 1.0, 0.2186], ["Si", 0.6667, 0.3333, 0.2186], ["Si", 0.8333, 0.6667, 0.2186], ["Si", 0.8333, 0.1667, 0.2186], ["C", 0.1667, 0.6667, 0.2323], ["C", 0.3333, 0.0, 0.2323], ["C", 0.1667, 0.1667, 0.2323], ["C", 0.3333, 0.5, 0.2323], ["C", 0.5, 0.8333, 0.2323], ["C", 0.5, 0.3333, 0.2323], ["C", 0.6667, 0.6667, 0.2323], ["C", 0.8333, 0.0, 0.2323], ["C", 0.6667, 0.1667, 0.2323], ["C", 0.8333, 0.5, 0.2323], ["C", 0.0, 0.8333, 0.2323], ["C", 0.0, 0.3333, 0.2323], ["H", 0.1667, 0.6667, 0.2556], ["H", 0.3333, 0.0, 0.2556], ["H", 0.1667, 0.1667, 0.2556], ["H", 0.3333, 0.5, 0.2556], ["H", 0.5, 0.8333, 0.2556], ["H", 0.5, 0.3333, 0.2556], ["H", 0.6667, 0.6667, 0.2556], ["H", 0.8333, 0.0, 0.2556], ["H", 0.6667, 0.1667, 0.2556], ["H", 0.8333, 0.5, 0.2556], ["H", 0.0, 0.8333, 0.2556], ["H", 0.0, 0.3333, 0.2556], ["N", 0.0112, 0.7854, 0.8683], ["O", 0.6342, 0.3849, 0.7296], ["Ga", 0.1307, 0.6569, 0.6496], ["O", 0.4776, 0.9119, 0.7549], ["Ga", 0.5974, 0.9256, 0.9329], ["Ga", 0.6895, 0.5832, 0.8704], ["Si", 0.4333, 0.7686, 0.8716], ["O", 0.8531, 0.1742, 0.965], ["N", 0.7345, 0.057, 0.7266], ["O", 0.7679, 0.399, 0.7754], ["Si", 0.0016, 0.7417, 0.7197], ["Si", 0.3814, 0.1224, 0.6992], ["N", 0.4497, 0.2858, 0.6811], ["Si", 0.189, 0.361, 0.9306], ["Si", 0.4092, 0.1921, 0.8005], ["O", 0.4122, 0.816, 0.8079], ["Si", 0.9454, 0.865, 0.8899], ["Si", 0.0361, 0.7878, 0.9426], ["O", 0.9319, 0.3066, 0.7823], ["Si", 0.5389, 0.3629, 0.9529], ["N", 0.6605, 0.7756, 0.724], ["Si", 0.5646, 0.4008, 0.6547], ["Si", 0.3543, 0.4281, 0.8761], ["N", 0.8674, 0.1911, 0.8701], ["Si", 0.2758, 0.3534, 0.8185], ["Si", 0.1968, 0.6146, 0.7197], ["N", 0.7802, 0.611, 0.8349], ["N", 0.5035, 0.993, 0.9575], ["O", 0.6013, 0.3938, 0.9204], ["Si", 0.4975, 0.971, 0.7886], ["Ga", 0.0823, 0.0652, 0.7373], ["O", 0.984, 0.0231, 0.9649], ["O", 0.1553, 0.5684, 0.6847], ["N", 0.8974, 0.1141, 0.6839], ["O", 0.2231, 0.349, 0.6865], ["O", 0.169, 0.8755, 0.9663], ["O", 0.4633, 0.628, 0.678], ["Si", 0.2849, 0.8428, 0.8234], ["Ga", 0.7026, 0.6771, 0.9443], ["O", 0.1712, 0.4969, 0.9213], ["O", 0.7955, 0.8354, 0.6757], ["O", 0.3285, 0.1586, 0.6289], ["Ga", 0.7766, 0.7741, 0.7546], ["N", 0.8296, 0.1667, 0.6298], ["Si", 0.7808, 0.2867, 0.7976], ["O", 0.5637, 0.3002, 0.8156], ["O", 0.2724, 0.9792, 0.6827], ["O", 0.2734, 0.168, 0.7196], ["O", 0.6868, 0.5386, 0.6728], ["O", 0.988, 0.0277, 0.6316], ["N", 0.9399, 0.0063, 0.8752], ["N", 0.5378, 0.516, 0.9625], ["O", 0.9592, 0.7206, 0.6849], ["O", 0.6447, 0.8252, 0.6303], ["O", 0.0276, 0.9035, 0.9208], ["Si", 0.9603, 0.1509, 0.6473], ["Si", 0.4914, 0.6434, 0.7135], ["Ga", 0.2698, 0.4963, 0.6609], ["O", 0.8323, 0.3534, 0.829], ["Si", 0.3464, 0.3343, 0.7025], ["O", 0.5746, 0.9115, 0.6892], ["Si", 0.8525, 0.9544, 0.8179], ["O", 0.6916, 0.3067, 0.8776], ["Ga", 0.1033, 0.6833, 0.8818], ["N", 0.8728, 0.6984, 0.9613], ["O", 0.1981, 0.3551, 0.9653], ["N", 0.2949, 0.7869, 0.8596], ["O", 0.7222, 0.9146, 0.8418], ["N", 0.9753, 0.8679, 0.7375], ["O", 0.6433, 0.5725, 0.7714], ["Ga", 0.3081, 0.9905, 0.6441], ["O", 0.4404, 0.4878, 0.8193], ["O", 0.1348, 0.4864, 0.744], ["Si", 0.538, 0.4279, 0.7505], ["O", 0.6387, 0.3259, 0.6322], ["O", 0.791, 0.0095, 0.9205], ["N", 0.3723, 0.0156, 0.8032], ["O", 0.8691, 0.345, 0.7244], ["N", 0.3113, 0.6526, 0.6345], ["Ga", 0.4921, 0.807, 0.6513], ["O", 0.0477, 0.2113, 0.9222], ["Si", 0.5478, 0.9756, 0.7235], ["N", 0.1136, 0.7074, 0.923], ["Si", 0.7479, 0.9258, 0.6983], ["O", 0.1069, 0.7537, 0.8177], ["N", 0.1991, 0.3248, 0.8543], ["O", 0.8863, 0.5975, 0.7368], ["Si", 0.1538, 0.6024, 0.9438], ["N", 0.3791, 0.2042, 0.9613], ["O", 0.9497, 0.8767, 0.8163], ["Ga", 0.616, 0.4951, 0.8123], ["O", 0.3041, 0.673, 0.9637], ["N", 0.49, 0.9908, 0.6343], ["O", 0.7657, 0.7241, 0.9007], ["O", 0.4875, 0.0852, 0.7171], ["O", 0.3707, 0.6894, 0.7231], ["N", 0.5062, 0.4116, 0.871], ["Si", 0.8192, 0.7026, 0.6658], ["N", 0.4403, 0.4711, 0.727], ["Si", 0.5462, 0.2961, 0.8909], ["Si", 0.7938, 0.4258, 0.7407], ["Si", 0.7673, 0.001, 0.8765], ["O", 0.1527, 0.7395, 0.7243], ["O", 0.9813, 0.4892, 0.8745], ["O", 0.1233, 0.3088, 0.6338], ["Si", 0.8469, 0.3396, 0.8638], ["O", 0.4909, 0.4651, 0.6317], ["O", 0.787, 0.9156, 0.7835], ["O", 0.019, 0.5117, 0.9661], ["O", 0.4085, 0.6069, 0.8744], ["Si", 0.9215, 0.1018, 0.9435], ["N", 0.1543, 0.8209, 0.6313], ["O", 0.6704, 0.3448, 0.9674], ["O", 0.7131, 0.229, 0.6818], ["O", 0.9728, 0.1265, 0.8226], ["N", 0.5808, 0.8953, 0.8898], ["O", 0.4283, 0.132, 0.9008], ["Si", 0.0861, 0.3503, 0.7665], ["O", 0.4342, 0.2803, 0.7687], ["O", 0.2703, 0.199, 0.8128], ["N", 0.0255, 0.1831, 0.7521], ["O", 0.6579, 0.8208, 0.9616], ["O", 0.99, 0.4981, 0.6308], ["O", 0.8391, 0.694, 0.6313], ["Ga", 0.6669, 0.1579, 0.646], ["Si", 0.9611, 0.7492, 0.833], ["Si", 0.8206, 0.2053, 0.7025], ["O", 0.2018, 0.3966, 0.7925], ["Ga", 0.4027, 0.0707, 0.9388], ["O", 0.3181, 0.3775, 0.9101], ["Si", 0.0164, 0.1776, 0.8573], ["Ga", 0.8207, 0.0947, 0.7652], ["N", 0.6745, 0.1064, 0.7903]]}, "structure_after_r2scan": {"lattice_angstrom": [[9.228, 5.328, 0.0], [-9.228, 5.328, 0.0], [0.0, 0.0, 46.063]], "sites_fractional": [["Si", 0.9924, 0.4934, 0.5955], ["Si", 0.1578, 0.8232, 0.5948], ["Si", 0.9931, 0.9986, 0.5955], ["Si", 0.1536, 0.3233, 0.5964], ["Si", 0.3234, 0.6577, 0.5962], ["Si", 0.3257, 0.1595, 0.594], ["Si", 0.495, 0.4898, 0.596], ["Si", 0.6586, 0.828, 0.5954], ["Si", 0.492, 0.9915, 0.595], ["Si", 0.658, 0.3301, 0.5943], ["Si", 0.8307, 0.6684, 0.596], ["Si", 0.8285, 0.1623, 0.5931], ["C", 0.1595, 0.6583, 0.5809], ["C", 0.3268, 0.993, 0.5809], ["C", 0.1605, 0.1632, 0.5815], ["C", 0.3267, 0.4915, 0.584], ["C", 0.4912, 0.8256, 0.5816], ["C", 0.4936, 0.3275, 0.5806], ["C", 0.6604, 0.6607, 0.5825], ["C", 0.8262, 0.9935, 0.5807], ["C", 0.6596, 0.1631, 0.5818], ["C", 0.8267, 0.4975, 0.5826], ["C", 0.9951, 0.8324, 0.5818], ["C", 0.9951, 0.3298, 0.5807], ["Si", 0.1658, 0.6652, 0.5404], ["Si", 0.3322, 0.9983, 0.5403], ["Si", 0.1653, 0.1662, 0.5405], ["Si", 0.3318, 0.4981, 0.5412], ["Si", 0.4979, 0.8318, 0.5405], ["Si", 0.4992, 0.3325, 0.54], ["Si", 0.6657, 0.6655, 0.5409], ["Si", 0.8322, 0.9983, 0.5402], ["Si", 0.6651, 0.166, 0.5403], ["Si", 0.8323, 0.4998, 0.5408], ["Si", 0.9991, 0.8336, 0.5406], ["Si", 0.0001, 0.3332, 0.5402], ["C", 0.1667, 0.5, 0.5267], ["C", 0.3333, 0.8333, 0.5267], ["C", 0.1667, 1.0, 0.5267], ["C", 0.3333, 0.3333, 0.5267], ["C", 0.5, 0.6667, 0.5267], ["C", 0.5, 0.1667, 0.5267], ["C", 0.6667, 0.5, 0.5267], ["C", 0.8333, 0.8333, 0.5267], ["C", 0.6667, 1.0, 0.5267], ["C", 0.8333, 0.3333, 0.5267], ["C", 0.0, 0.6667, 0.5267], ["C", 0.0, 0.1667, 0.5267], ["Si", 0.1667, 0.5, 0.4856], ["Si", 0.3333, 0.8333, 0.4856], ["Si", 0.1667, 1.0, 0.4856], ["Si", 0.3333, 0.3333, 0.4856], ["Si", 0.5, 0.6667, 0.4856], ["Si", 0.5, 0.1667, 0.4856], ["Si", 0.6667, 0.5, 0.4856], ["Si", 0.8333, 0.8333, 0.4856], ["Si", 0.6667, 1.0, 0.4856], ["Si", 0.8333, 0.3333, 0.4856], ["Si", 0.0, 0.6667, 0.4856], ["Si", 0.0, 0.1667, 0.4856], ["C", 0.1667, 0.6667, 0.4719], ["C", 0.3333, 0.0, 0.4719], ["C", 0.1667, 0.1667, 0.4719], ["C", 0.3333, 0.5, 0.4719], ["C", 0.5, 0.8333, 0.4719], ["C", 0.5, 0.3333, 0.4719], ["C", 0.6667, 0.6667, 0.4719], ["C", 0.8333, 0.0, 0.4719], ["C", 0.6667, 0.1667, 0.4719], ["C", 0.8333, 0.5, 0.4719], ["C", 0.0, 0.8333, 0.4719], ["C", 0.0, 0.3333, 0.4719], ["Si", 0.1667, 0.6667, 0.4309], ["Si", 0.3333, 0.0, 0.4309], ["Si", 0.1667, 0.1667, 0.4309], ["Si", 0.3333, 0.5, 0.4309], ["Si", 0.5, 0.8333, 0.4309], ["Si", 0.5, 0.3333, 0.4309], ["Si", 0.6667, 0.6667, 0.4309], ["Si", 0.8333, 0.0, 0.4309], ["Si", 0.6667, 0.1667, 0.4309], ["Si", 0.8333, 0.5, 0.4309], ["Si", 0.0, 0.8333, 0.4309], ["Si", 0.0, 0.3333, 0.4309], ["C", 1.0, 0.5, 0.4174], ["C", 0.1667, 0.8333, 0.4174], ["C", 0.0, 0.0, 0.4174], ["C", 0.1667, 0.3333, 0.4174], ["C", 0.3333, 0.6667, 0.4174], ["C", 0.3333, 0.1667, 0.4174], ["C", 0.5, 0.5, 0.4174], ["C", 0.6667, 0.8333, 0.4174], ["C", 0.5, 1.0, 0.4174], ["C", 0.6667, 0.3333, 0.4174], ["C", 0.8333, 0.6667, 0.4174], ["C", 0.8333, 0.1667, 0.4174], ["Si", 1.0, 0.5, 0.3763], ["Si", 0.1667, 0.8333, 0.3763], ["Si", 0.0, 0.0, 0.3763], ["Si", 0.1667, 0.3333, 0.3763], ["Si", 0.3333, 0.6667, 0.3763], ["Si", 0.3333, 0.1667, 0.3763], ["Si", 0.5, 0.5, 0.3763], ["Si", 0.6667, 0.8333, 0.3763], ["Si", 0.5, 1.0, 0.3763], ["Si", 0.6667, 0.3333, 0.3763], ["Si", 0.8333, 0.6667, 0.3763], ["Si", 0.8333, 0.1667, 0.3763], ["C", 0.1667, 0.6667, 0.3626], ["C", 0.3333, 0.0, 0.3626], ["C", 0.1667, 0.1667, 0.3626], ["C", 0.3333, 0.5, 0.3626], ["C", 0.5, 0.8333, 0.3626], ["C", 0.5, 0.3333, 0.3626], ["C", 0.6667, 0.6667, 0.3626], ["C", 0.8333, 0.0, 0.3626], ["C", 0.6667, 0.1667, 0.3626], ["C", 0.8333, 0.5, 0.3626], ["C", 0.0, 0.8333, 0.3626], ["C", 0.0, 0.3333, 0.3626], ["H", 0.1667, 0.6667, 0.3394], ["H", 0.3333, 0.0, 0.3394], ["H", 0.1667, 0.1667, 0.3394], ["H", 0.3333, 0.5, 0.3394], ["H", 0.5, 0.8333, 0.3394], ["H", 0.5, 0.3333, 0.3394], ["H", 0.6667, 0.6667, 0.3394], ["H", 0.8333, 0.0, 0.3394], ["H", 0.6667, 0.1667, 0.3394], ["H", 0.8333, 0.5, 0.3394], ["H", 0.0, 0.8333, 0.3394], ["H", 0.0, 0.3333, 0.3394], ["Si", 0.0064, 0.5028, 0.0013], ["Si", 0.1727, 0.8448, 0.0015], ["Si", 0.001, 0.0063, 0.0001], ["Si", 0.1774, 0.3388, 0.0003], ["Si", 0.3321, 0.6702, 0.9993], ["Si", 0.3451, 0.1743, 0.9986], ["Si", 0.5118, 0.5085, 0.9992], ["Si", 0.6685, 0.8322, 0.9989], ["Si", 0.5063, 0.0003, 0.9962], ["Si", 0.6745, 0.3376, 0.0023], ["Si", 0.8476, 0.6736, 0.999], ["Si", 0.8398, 0.1705, 0.0006], ["C", 0.1698, 0.6737, 0.0141], ["C", 0.3436, 0.0064, 0.0125], ["C", 0.1733, 0.1696, 0.0126], ["C", 0.3414, 0.5074, 0.0128], ["C", 0.5029, 0.8346, 0.0118], ["C", 0.5058, 0.3396, 0.0145], ["C", 0.6772, 0.6726, 0.0129], ["C", 0.833, 0.0007, 0.0137], ["C", 0.6709, 0.167, 0.0129], ["C", 0.8413, 0.5049, 0.0141], ["C", 0.0055, 0.8415, 0.0141], ["C", 0.0076, 0.3361, 0.0137], ["Si", 0.1672, 0.6679, 0.0548], ["Si", 0.336, 0.0015, 0.0541], ["Si", 0.168, 0.1668, 0.0542], ["Si", 0.3351, 0.5014, 0.0542], ["Si", 0.5004, 0.8337, 0.0538], ["Si", 0.5001, 0.3343, 0.0548], ["Si", 0.6687, 0.6676, 0.0542], ["Si", 0.8325, 0.9993, 0.0546], ["Si", 0.6666, 0.1654, 0.0543], ["Si", 0.8348, 0.5013, 0.0548], ["Si", 0.0003, 0.8346, 0.0548], ["Si", 0.0012, 0.3334, 0.0547], ["C", 0.1667, 0.5, 0.0682], ["C", 0.3333, 0.8333, 0.0682], ["C", 0.1667, 1.0, 0.0682], ["C", 0.3333, 0.3333, 0.0682], ["C", 0.5, 0.6667, 0.0682], ["C", 0.5, 0.1667, 0.0682], ["C", 0.6667, 0.5, 0.0682], ["C", 0.8333, 0.8333, 0.0682], ["C", 0.6667, 1.0, 0.0682], ["C", 0.8333, 0.3333, 0.0682], ["C", 0.0, 0.6667, 0.0682], ["C", 0.0, 0.1667, 0.0682], ["Si", 0.1667, 0.5, 0.1093], ["Si", 0.3333, 0.8333, 0.1093], ["Si", 0.1667, 1.0, 0.1093], ["Si", 0.3333, 0.3333, 0.1093], ["Si", 0.5, 0.6667, 0.1093], ["Si", 0.5, 0.1667, 0.1093], ["Si", 0.6667, 0.5, 0.1093], ["Si", 0.8333, 0.8333, 0.1093], ["Si", 0.6667, 1.0, 0.1093], ["Si", 0.8333, 0.3333, 0.1093], ["Si", 0.0, 0.6667, 0.1093], ["Si", 0.0, 0.1667, 0.1093], ["C", 0.1667, 0.6667, 0.123], ["C", 0.3333, 0.0, 0.123], ["C", 0.1667, 0.1667, 0.123], ["C", 0.3333, 0.5, 0.123], ["C", 0.5, 0.8333, 0.123], ["C", 0.5, 0.3333, 0.123], ["C", 0.6667, 0.6667, 0.123], ["C", 0.8333, 0.0, 0.123], ["C", 0.6667, 0.1667, 0.123], ["C", 0.8333, 0.5, 0.123], ["C", 0.0, 0.8333, 0.123], ["C", 0.0, 0.3333, 0.123], ["Si", 0.1667, 0.6667, 0.164], ["Si", 0.3333, 0.0, 0.164], ["Si", 0.1667, 0.1667, 0.164], ["Si", 0.3333, 0.5, 0.164], ["Si", 0.5, 0.8333, 0.164], ["Si", 0.5, 0.3333, 0.164], ["Si", 0.6667, 0.6667, 0.164], ["Si", 0.8333, 0.0, 0.164], ["Si", 0.6667, 0.1667, 0.164], ["Si", 0.8333, 0.5, 0.164], ["Si", 0.0, 0.8333, 0.164], ["Si", 0.0, 0.3333, 0.164], ["C", 1.0, 0.5, 0.1775], ["C", 0.1667, 0.8333, 0.1775], ["C", 0.0, 0.0, 0.1775], ["C", 0.1667, 0.3333, 0.1775], ["C", 0.3333, 0.6667, 0.1775], ["C", 0.3333, 0.1667, 0.1775], ["C", 0.5, 0.5, 0.1775], ["C", 0.6667, 0.8333, 0.1775], ["C", 0.5, 1.0, 0.1775], ["C", 0.6667, 0.3333, 0.1775], ["C", 0.8333, 0.6667, 0.1775], ["C", 0.8333, 0.1667, 0.1775], ["Si", 1.0, 0.5, 0.2186], ["Si", 0.1667, 0.8333, 0.2186], ["Si", 0.0, 0.0, 0.2186], ["Si", 0.1667, 0.3333, 0.2186], ["Si", 0.3333, 0.6667, 0.2186], ["Si", 0.3333, 0.1667, 0.2186], ["Si", 0.5, 0.5, 0.2186], ["Si", 0.6667, 0.8333, 0.2186], ["Si", 0.5, 1.0, 0.2186], ["Si", 0.6667, 0.3333, 0.2186], ["Si", 0.8333, 0.6667, 0.2186], ["Si", 0.8333, 0.1667, 0.2186], ["C", 0.1667, 0.6667, 0.2323], ["C", 0.3333, 0.0, 0.2323], ["C", 0.1667, 0.1667, 0.2323], ["C", 0.3333, 0.5, 0.2323], ["C", 0.5, 0.8333, 0.2323], ["C", 0.5, 0.3333, 0.2323], ["C", 0.6667, 0.6667, 0.2323], ["C", 0.8333, 0.0, 0.2323], ["C", 0.6667, 0.1667, 0.2323], ["C", 0.8333, 0.5, 0.2323], ["C", 0.0, 0.8333, 0.2323], ["C", 0.0, 0.3333, 0.2323], ["H", 0.1667, 0.6667, 0.2556], ["H", 0.3333, 0.0, 0.2556], ["H", 0.1667, 0.1667, 0.2556], ["H", 0.3333, 0.5, 0.2556], ["H", 0.5, 0.8333, 0.2556], ["H", 0.5, 0.3333, 0.2556], ["H", 0.6667, 0.6667, 0.2556], ["H", 0.8333, 0.0, 0.2556], ["H", 0.6667, 0.1667, 0.2556], ["H", 0.8333, 0.5, 0.2556], ["H", 0.0, 0.8333, 0.2556], ["H", 0.0, 0.3333, 0.2556], ["N", 0.0107, 0.7701, 0.8682], ["O", 0.6336, 0.3692, 0.7297], ["Ga", 0.134, 0.6518, 0.6496], ["O", 0.48, 0.8947, 0.7548], ["Ga", 0.5957, 0.9173, 0.9333], ["Ga", 0.6874, 0.5651, 0.8708], ["Si", 0.4319, 0.751, 0.8715], ["O", 0.8501, 0.1674, 0.965], ["N", 0.7355, 0.0429, 0.7262], ["O", 0.7703, 0.384, 0.7753], ["Si", 0.0031, 0.7275, 0.7199], ["Si", 0.3891, 0.1147, 0.6995], ["N", 0.4528, 0.2765, 0.6808], ["Si", 0.1881, 0.3517, 0.9304], ["Si", 0.4081, 0.1743, 0.8001], ["O", 0.4118, 0.7989, 0.8079], ["Si", 0.9445, 0.8497, 0.8897], ["Si", 0.0367, 0.7791, 0.9425], ["O", 0.9326, 0.2899, 0.7823], ["Si", 0.54, 0.355, 0.9525], ["N", 0.6623, 0.7618, 0.7238], ["Si", 0.5666, 0.3943, 0.6546], ["Si", 0.3522, 0.4104, 0.876], ["N", 0.8635, 0.1734, 0.8692], ["Si", 0.2751, 0.3352, 0.8183], ["Si", 0.1973, 0.5994, 0.7199], ["N", 0.7789, 0.5902, 0.8355], ["N", 0.5025, 0.9869, 0.9576], ["O", 0.5998, 0.3764, 0.9199], ["Si", 0.4974, 0.9534, 0.7885], ["Ga", 0.0865, 0.0507, 0.7379], ["O", 0.9833, 0.0183, 0.9647], ["O", 0.1574, 0.5583, 0.6847], ["N", 0.8967, 0.1049, 0.6832], ["O", 0.2249, 0.3386, 0.6859], ["O", 0.1702, 0.8705, 0.9659], ["O", 0.4661, 0.6143, 0.6783], ["Si", 0.2838, 0.8248, 0.8234], ["Ga", 0.7041, 0.6715, 0.9443], ["O", 0.1782, 0.4924, 0.9212], ["O", 0.8001, 0.8266, 0.6758], ["O", 0.3272, 0.1529, 0.629], ["Ga", 0.777, 0.758, 0.7543], ["N", 0.832, 0.1653, 0.6297], ["Si", 0.7815, 0.2702, 0.7975], ["O", 0.5631, 0.2814, 0.815], ["O", 0.2846, 0.9694, 0.683], ["O", 0.2754, 0.156, 0.7189], ["O", 0.6909, 0.5301, 0.6728], ["O", 0.9879, 0.0234, 0.6311], ["N", 0.9356, 0.9899, 0.8756], ["N", 0.5407, 0.5093, 0.9619], ["O", 0.9634, 0.71, 0.6848], ["O", 0.6463, 0.8242, 0.6304], ["O", 0.0299, 0.8939, 0.9203], ["Si", 0.9619, 0.1469, 0.647], ["Si", 0.4929, 0.6295, 0.7136], ["Ga", 0.2765, 0.4933, 0.6615], ["O", 0.8323, 0.3383, 0.8288], ["Si", 0.3469, 0.3229, 0.7021], ["O", 0.5712, 0.8976, 0.6895], ["Si", 0.8489, 0.9345, 0.8176], ["O", 0.686, 0.2861, 0.8771], ["Ga", 0.1006, 0.6661, 0.8819], ["N", 0.8744, 0.6944, 0.9614], ["O", 0.198, 0.3474, 0.9651], ["N", 0.292, 0.7672, 0.8594], ["O", 0.7193, 0.8948, 0.8417], ["N", 0.9773, 0.8539, 0.7375], ["O", 0.6433, 0.5558, 0.7715], ["Ga", 0.31, 0.9867, 0.6441], ["O", 0.4401, 0.4683, 0.8192], ["O", 0.1341, 0.4693, 0.7438], ["Si", 0.5373, 0.4123, 0.7506], ["O", 0.6407, 0.3207, 0.6321], ["O", 0.7883, 0.9997, 0.9208], ["N", 0.3716, 0.9976, 0.8028], ["O", 0.8696, 0.3315, 0.7241], ["N", 0.3143, 0.6497, 0.635], ["Ga", 0.4933, 0.8087, 0.6507], ["O", 0.0421, 0.2067, 0.922], ["Si", 0.5487, 0.9635, 0.7236], ["N", 0.1139, 0.698, 0.923], ["Si", 0.7486, 0.9133, 0.6984], ["O", 0.1057, 0.7364, 0.8175], ["N", 0.1972, 0.3064, 0.854], ["O", 0.8846, 0.5826, 0.7363], ["Si", 0.1558, 0.5947, 0.9439], ["N", 0.3811, 0.1977, 0.9614], ["O", 0.943, 0.8539, 0.8162], ["Ga", 0.6164, 0.4763, 0.8124], ["O", 0.3053, 0.6678, 0.9638], ["N", 0.4921, 0.9891, 0.634], ["O", 0.7668, 0.709, 0.9008], ["O", 0.4885, 0.075, 0.7194], ["O", 0.3703, 0.6721, 0.7234], ["N", 0.5032, 0.3932, 0.8709], ["Si", 0.8233, 0.6937, 0.6659], ["N", 0.4406, 0.4565, 0.7271], ["Si", 0.5419, 0.2771, 0.8907], ["Si", 0.7934, 0.411, 0.7407], ["Si", 0.7633, 0.9842, 0.8764], ["O", 0.1531, 0.724, 0.725], ["O", 0.9758, 0.4714, 0.8751], ["O", 0.1234, 0.304, 0.6335], ["Si", 0.8429, 0.3219, 0.8637], ["O", 0.4949, 0.4613, 0.6318], ["O", 0.7863, 0.8987, 0.7832], ["O", 0.0209, 0.5052, 0.966], ["O", 0.4074, 0.5893, 0.8742], ["Si", 0.9184, 0.0954, 0.9435], ["N", 0.1578, 0.8167, 0.6315], ["O", 0.6732, 0.3426, 0.9674], ["O", 0.7079, 0.2139, 0.6824], ["O", 0.9708, 0.106, 0.8224], ["N", 0.579, 0.8782, 0.8899], ["O", 0.4218, 0.1145, 0.9009], ["Si", 0.086, 0.3333, 0.7664], ["O", 0.433, 0.2635, 0.7684], ["O", 0.2693, 0.1808, 0.8126], ["N", 0.0256, 0.1667, 0.7517], ["O", 0.6562, 0.8132, 0.962], ["O", 0.9926, 0.495, 0.6307], ["O", 0.8419, 0.6876, 0.6313], ["Ga", 0.6692, 0.1537, 0.6458], ["Si", 0.9592, 0.73, 0.8332], ["Si", 0.8193, 0.1919, 0.7023], ["O", 0.2017, 0.3787, 0.7924], ["Ga", 0.3949, 0.0579, 0.9393], ["O", 0.3137, 0.3604, 0.91], ["Si", 0.013, 0.1594, 0.857], ["Ga", 0.8212, 0.0781, 0.765], ["N", 0.6748, 0.0897, 0.79]]}, "definitions": "The barrier for holes is the channel's valence edge less the insulator's, and that for electrons is the insulator's conduction edge less the channel's. By our own rule, the glass's valence edge passes over one filled level for every 20 anions, which in oxides usually puts it 0.2 to 0.7 eV under the highest, and with nitrogen can put it further. Its conduction edge passes over up to as many empty levels that are spread over fewer than ten atoms.", "run_times": ["r²SCAN and HSE06 on the channel's crystal (8 atoms): 8 s on 16 vCPUs (Intel Xeon).", "melt, quench and vibrations of the glass with PET-MAD, 6 runs (123 atoms): 2,145 to 3,449 s each on 4 vCPUs (AMD EPYC).", "r²SCAN relaxation of the glass in the DFT code, 6 runs (123 atoms): 153 to 529 s each on 16 vCPUs (AMD EPYC, Intel Xeon).", "levels of the glass in the DFT code, once with HSE06 and twice with dielectric-dependent PBE0, 6 runs (123 atoms): 252 to 461 s each on 16 vCPUs (AMD EPYC, Intel Xeon).", "melt and quench of the insulator on the channel with PET-MAD, 10 runs (301 atoms): 1,266 to 3,832 s each on 16 vCPUs (AMD EPYC, Intel Xeon).", "r²SCAN relaxation of the stack in the DFT code, 10 runs (397 atoms): 159 to 298 s each on 16 vCPUs (AMD EPYC, Intel Xeon)."]}